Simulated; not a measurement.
{"formula": "Sn5Sb4As", "space_group": "I4/mmm", "property": "relaxed structure and formation energy", "method": {"name": "r²SCAN+rVV10", "program": "dft"}, "notes": ["A learned potential took the relaxation's first steps, and DFT finished it. No distortion of lower symmetry was looked for, except any that an order of spins or orbitals brings, so the crystal may be unstable against one.", "The values with spin–orbit coupling rest on a further run, with no atom moved. All the others leave it out.", "The hull is built from a list of measured and predicted phases of these elements, in the same method. Most of those were relaxed by a learned potential and then loosely by DFT, which in a few left the potential's cell as it was.", "The states at the Fermi level are averaged over about 0.1 eV.", "A label such as Sn1 counts that element's sites, in the structure's order.", "Our list of phases has no other structure of this formula, so none was compared."], "structure": {"cell": {"a": 4.276, "c": 30.084}, "sites": [["Sn", "2a", 0, 0, 0], ["Sn", "4e", 0, 0, 0.2013], ["Sn", "4e", 0, 0, 0.4057], ["Sb", "4e", 0, 0, 0.0996], ["Sb", "4e", 0, 0, 0.302], ["As", "2b", 0, 0, 0.5]], "relaxed_in": "r²SCAN+rVV10", "before_relaxation": {"source": "a calculated one from the Alexandria database", "space_group": "I4/mmm", "cell": {"a": 4.332, "c": 30.431}, "sites": [["Sn", "2a", 0, 0, 0], ["Sn", "4e", 0, 0, 0.2018], ["Sn", "4e", 0, 0, 0.406], ["Sb", "4e", 0, 0, 0.1], ["Sb", "4e", 0, 0, 0.3024], ["As", "2b", 0, 0, 0.5]]}}, "values": {"formation_energy_eV_per_atom": -0.007, "energy_above_hull_meV_per_atom": 23, "cohesive_energy_eV_per_atom": 3.16, "band_gap_eV": 0.0, "states_at_fermi_level_per_eV_per_atom": 0.35, "unenhanced_sommerfeld_coefficient_mJ_per_K2_per_mol_of_atoms": 0.83, "density_g_per_cm3": 6.98, "volume_Å3_per_atom": 27.5, "magnetic_order": "none", "formation_energy_with_spin_orbit_eV_per_atom": -0.004, "band_gap_with_spin_orbit_eV": 0.0, "states_at_fermi_level_with_spin_orbit_per_eV_per_atom": 0.35, "dimensions_of_bonding": 3, "is_polar": false, "nearest_neighbours_Å": {"Sn–As": 2.84, "Sn–Sb": 3.0}, "neighbours": {"Sn1": "2 Sb at 3.00 Å and 4 As at 3.02 Å", "Sn2": "6 Sb (5 at 3.03 and 1 at 3.06 Å) [octahedron]", "Sn3": "1 As at 2.84 Å and 5 Sb (4 at 3.03 and 1 at 3.12 Å)", "Sb1": "6 Sn (1 at 3.00, 4 at 3.03 and 1 at 3.06 Å) [octahedron]", "Sb2": "6 Sn (5 at 3.03 and 1 at 3.12 Å) [octahedron]", "As": "6 Sn (2 at 2.84 and 4 at 3.02 Å) [AsSn₆ octahedron]"}, "lowest_mixture_of_other_formulas": [{"formula": "SnSb", "space_group": "C2/m", "share_of_atoms": 0.733, "formation_energy_eV_per_atom": -0.014, "structure_is_by_analogy": true}, {"formula": "Sn4As3", "space_group": "R-3m", "share_of_atoms": 0.233, "formation_energy_eV_per_atom": -0.087, "structure_is_from": "the Materials Project"}, {"formula": "Sb", "share_of_atoms": 0.033}], "energy_above_that_mixture_meV_per_atom": 23}, "notes_on_the_results": {"notes": ["Through its 4 As, Sn1 shares edges with 4 Sn, and corners with 12 Sn (Sn–As–Sn 90 to 180°). Through its 1 As, Sn3 shares corners with 5 Sn (Sn–As–Sn 90 to 180°). That count leaves out Sb.", "The formation energy is relative to grey Sn, rhombohedral Sb and grey As.", "No moments survive from a start with parallel spins."], "on_the_method": {"known_error": "On compounds with a large volume per atom in our tests, it missed measured formation enthalpies by 0.06 eV per atom and volumes by 1.7% on average. Its competing phases and elements may have used any of our builds. Put on one zero, their energies agreed within 0.13 meV per atom in nine of ten, but about one magnetic run in fifty ended in another state."}}, "run_times": {"relaxation_and_ground_state": ["The learned potential PET-MAD, first guess at the structure, which DFT may not use (10 atoms): 13 s on 4 vCPUs (AMD EPYC).", "r²SCAN+rVV10 single point, 4 runs (10 atoms): from 9 s (128 k-points, light settings) to 23 s (49 k-points, spin-polarised) on 4 vCPUs (Intel Xeon), summing to 63 s.", "r²SCAN+rVV10 relaxation, 2 runs (10 atoms): 10 s (324 k-points, 4 steps) and 12 s (144 k-points, 5 steps) on 16 vCPUs.", "r²SCAN+rVV10 single point with band energies (10 atoms, 243 k-points, bands at 127 k-points): 19 s on 16 vCPUs (Intel Xeon).", "r²SCAN+rVV10 single point with density of states (10 atoms, 81 k-points, 648-point k-mesh for the density of states): 10 s on 16 vCPUs (Intel Xeon).", "r²SCAN+rVV10+SOC single point with density of states (10 atoms, 81 k-points, 648-point k-mesh for the density of states): 31 s on 16 vCPUs (Intel Xeon).", "Together these used 27 vCPU-minutes."]}}